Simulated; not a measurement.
{"formula": "RbHgBrCl2", "space_group": "Cmcm", "property": "electric field gradients and quadrupole couplings", "method": {"name": "r²SCAN+rVV10", "program": "dft", "known_error": "These runs use's own PAW data, which differ from the ground state's."}, "notes": ["The gradients are for atoms at rest. Vzz is the tensor's principal value of largest size. A coupling is the size of eQVzz/h, for the isotope's tabulated quadrupole moment Q (Stone, IAEA, INDC(NDS)-0833, 2021).", "Spin–orbit coupling is left out, which can move the gradients at and beside Hg. In our tests it moved some heavy elements' by next to nothing, and Bi's in Bi₂Se₃ by over half.", "We haven't compared a gradient at Hg with measurement, so the known error doesn't cover it.", "The remaining notes are on the crystal's structure and ground state.", "The gap of a halide in r²SCAN+rVV10 is typically 25 to 35% too narrow, by our tests."], "values": {"sites": {"Rb": {"Vzz_1e21_V_per_m2": 2.63, "asymmetry": 0.36, "isotope": "87Rb", "quadrupole_coupling_size_MHz": 8.49, "highest_NQR_line_MHz": 4.34}, "Hg": {"Vzz_1e21_V_per_m2": -38.8, "asymmetry": 0.01, "Vzz_axis": "along b (towards a neighbouring Cl)", "isotope": "201Hg", "quadrupole_coupling_size_MHz": 363, "highest_NQR_line_MHz": 181}, "Br": {"Vzz_1e21_V_per_m2": -19.3, "asymmetry": 0.02, "isotope": "79Br", "quadrupole_coupling_size_MHz": 144, "highest_NQR_line_MHz": 71.8}, "Cl": {"Vzz_1e21_V_per_m2": 18.8, "asymmetry": 0.04, "isotope": "35Cl", "quadrupole_coupling_size_MHz": 37.1, "highest_NQR_line_MHz": 18.5}}}, "structure": {"cell": {"a": 4.386, "b": 16.229, "c": 8.757}, "sites": [["Rb", "4c", 0, 0.2923, 0.25], ["Hg", "4a", 0, 0, 0], ["Br", "4c", 0, 0.5044, 0.25], ["Cl", "8f", 0, 0.1482, 0.5027]], "relaxed_in": "r²SCAN+rVV10", "starting_structure": "a calculated one from the Alexandria database"}, "ground_state": {"method": "r²SCAN+rVV10", "program": "dft", "energy_above_hull_meV_per_atom": 33, "magnetic_order": "none"}, "notes_on_the_results": {"notes": ["Among the atoms of Hg, Vzz lies along 2 different directions."]}, "run_times": {"this_property": ["r²SCAN+rVV10 single point with electric field gradients (10 atoms, 144 k-points): 17 s on 4 vCPUs (Intel Xeon)."]}}